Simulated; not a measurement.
{"formula": "MnTiVSe4", "space_group": "Cm", "property": "band gap and magnetic moments under pressure", "method": {"name": "r²SCAN, from cells of slightly less and more volume with the shape and atoms relaxed, at 0 K", "program": "dft", "known_error": "In our tests of r²SCAN on nine mostly stiff crystals without moments, the gap's dE/d ln V was on average 1.0 eV from the measured one and its dE/dP 7 meV per GPa, though a soft crystal's error per GPa can be many times that, and those tests say nothing of a magnet's slopes."}, "notes": ["The remaining notes are on the crystal's structure and ground state.", "r²SCAN can choose the wrong magnetic order, or give one to a crystal that really has none."], "caution": "Some of these results are doubtful; see the notes after them.", "values": {"gap_slope_with_pressure_meV_per_GPa": -7.1, "gap_slope_with_log_volume_eV": 0.43, "least_direct_gap_slope_with_log_volume_eV": 0.88, "log_moment_slope_with_log_volume": 0.35, "hydrostatic_bulk_modulus_GPa": 60.1}, "structure": {"cell": {"a": 13.708, "b": 3.642, "c": 6.355, "beta": 116}, "sites": [["Mn", "2a", 0, 0, 0], ["Ti", "2a", 0.259, 0, 0.294], ["V", "2a", 0.7516, 0, 0.7144], ["Se", "2a", 0.1247, 0, 0.4533], ["Se", "2a", 0.3674, 0, 0.0229], ["Se", "2a", 0.6435, 0, 0.9753], ["Se", "2a", 0.8863, 0, 0.5362]], "relaxed_in": "r²SCAN", "starting_structure": "a calculated one from the Open Quantum Materials Database"}, "ground_state": {"method": "r²SCAN", "program": "dft", "energy_above_hull_meV_per_atom": 0, "band_gap_eV": 0.27, "magnetic_order": "antiferromagnetic"}, "notes_on_the_results": {"notes": ["With 1% less and more volume (steps of 0.01 in ln V), and the shape and atoms relaxed, in the same magnetic order, the pressure changes by +0.62 and −0.58 GPa, which is a bulk modulus of 60.1 GPa. Each 1% of volume changes a by 0.40%, b by 0.30% and c by 0.31%, and the angles too.", "The r²SCAN gap changes by −4 meV when squeezed and by +4 meV when stretched, so dE/d ln V is 0.43 eV and dE/dP is −7.1 meV per GPa.", "The least direct gap changes by −10 meV when squeezed and by +8 meV when stretched, so its dE/d ln V is 0.88 eV and its dE/dP is −14.7 meV per GPa.", "The integral of the spin density's size, which is 1.07 μB per atom, changes by −0.35% when squeezed and by +0.34% when stretched, so d ln m/d ln V is 0.35.", "A slope of under 1 eV in the volume is within the method's error, so even its sign is unsure.", "The remaining notes are on the crystal's structure and ground state.", "In its magnetic order, a distortion shifts atoms by up to 0.01 Å, which is averaged out in the structure that is given.", "Calculated moments can open a gap as narrow as this crystal's in one that is really a metal, as r²SCAN's do in TaSe₂, though a real gap may also be wider."]}, "run_times": {"this_property": ["r²SCAN relaxation in a fixed cell, 9 runs (14 atoms, 150 k-points, spin-polarised): from 44 s (2 steps) to 1.9 min (5 steps) on 16 vCPUs (AMD EPYC), summing to 13 min.", "r²SCAN single point with band energies, 3 runs (14 atoms, 150 k-points, bands at 261 k-points, spin-polarised): 97 s to 2.0 min each on 16 vCPUs (AMD EPYC), summing to 5.2 min.", "Together these used 4.9 vCPU-hours."]}}